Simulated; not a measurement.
{"pair": "Co–Mo", "atomic_numbers": [27, 42], "series": ["Short-range repulsion between Co and another atom", "Short-range repulsion between Mo and another atom"], "about": "The energy of two neutral atoms as they're pushed together, over that of the separate atoms in the same method. It sets how an ion scatters and slows in plasma etching, sputtering and implantation. Each value is that of the lowest electronic state found with the nuclei at rest. A real collision can be too fast to stay in that state, and can eject electrons, and in a solid the neighbours change the last few eV.", "method": "All-electron calculations in PySCF, spin-unrestricted, with scalar relativity (spin-free X2C), Gaussian nuclei, density fitting and no spin–orbit coupling. The basis is Dyall's uncontracted all-electron triple-zeta one, to which we added even-tempered diffuse functions, and d and f functions in its gaps. It has no counterpoise correction. Of the functionals, r²SCAN is the main one, and only ωB97M-V has a term for dispersion.", "search": "At each distance r²SCAN searched the spins and the numbers of filled σ, π, δ and φ orbitals, in the like double-zeta basis, with real orbitals and the symmetry C2v. It moved one electron at a time, tried the neighbouring distances' configurations and orbitals, and tried opposite spins on the two atoms. The other methods ranked up to twelve of its configurations within 2 eV of its lowest, in that basis. Its own lowest few and each of theirs were then run in the triple-zeta basis, where each method gives its lowest. They all start from r²SCAN's orbitals, so they can miss a state that it puts higher or lacks, as where Hartree–Fock would part the two spins further, or slide into another of the same symmetry. No solution's stability was tested, so one may be a saddle point, and too high. For each free atom, up to eight within 2 eV were run in every method. A d-block atom was also run from every high-spin filling of its s and d orbitals, and of their hybrids. Under about 100 eV, Hartree–Fock then made a like search of its own for the pair, and gives the lower of its two results. MP2 and CCSD(T) weren't run on that search's states.", "correlated_methods": "CCSD(T) is unrestricted MP2 in the triple-zeta basis, plus the difference between CCSD(T) and MP2 in the double-zeta one, without its highest empty orbitals. For the pair it's the lowest over the configurations that are lowest in r²SCAN, ωB97M-V or MP2. A run with an amplitude over 0.6 has broken down, and isn't counted, for the pair or for an atom. CCSD(T) also needs the same Hartree–Fock determinant in both bases. So under 100 eV it isn't given where a jump in the difference between their MP2 correlation energies suggests otherwise, as at about 0.2% of points. MP2 and CCSD(T) correlate the outer 31 of the 69 electrons, and are given only at distances where a gap still lies between those and the rest. In MP2 tests of four heavy pairs that freeze shallow shells, that raised the repulsion by up to 4% at 20 to 110 eV, and by up to 16% at a few eV.", "formulas": "ZBL, Kr–C and Molière aren't calculations of this pair. They're the general screened Coulomb formulas that simulators of sputtering and implantation use, with the last two on Firsov's screening length, as in SDTrimSP's manual (Mutzke et al., report IPP 2019-02).", "numerical_checks": "A sample of 89 pairs was searched again, about twice as widely. Atoms with open d shells are the hardest to search, and there is one such atom in 39 of those pairs, and two in 14. Of the sample's 1845 distances, the second search was over 0.05 eV lower at 5 (at worst by 0.08 eV, for Mg–La at 2.2 Å, or 4% of its energy of 2.11 eV), and the first at 4 (at worst by 0.12 eV, for Br–Zr at 2 Å, or 7.1% of its energy of -1.67 eV). At 24 test geometries of 12 pairs, a much finer grid, exact integrals on the same density, and dropping fewer nearly dependent functions each moved r²SCAN's repulsion by at most 0.004 eV, and at most 0.7%.", "lab_check": "This sort of pair hasn't been checked against measurements, which we have only for pairs of noble gases. Pairs of noble gases missed our check against 26 curves of 14 pairs, which were fitted to the scattering of fast beams between 1954 and 1974, and mostly come from one review (Leonas, Sov. Phys. Usp. 15, 266 (1973)). At the middles of those curves, from 0.4 to 78 eV, r²SCAN's closest approach is off by a mean 5.4% (the mark was 5%, the signed mean is +3.7% and the worst 13%), CCSD(T)'s by 5.4% and the ZBL formula's by 9.7%. In its changes between pairs, of a mean 0.61 Å, r²SCAN is off by 21% (the mark was a third), with the right sign in 219 of the 222 over 0.1 Å.", "doubts": ["CCSD(T) puts the free Co atom's configuration that is lowest in r²SCAN 0.6 eV over another. So the two methods' curves end in unlike atoms, and r²SCAN's last few eV are less sure, as are the formulas' errors against them.", "Some of these results are doubtful; see the notes after them."], "free_atoms_in_r²SCAN": {"Co": {"spin": 3, "highest_filled_level_eV": -4.22}, "Mo": {"spin": 6, "highest_filled_level_eV": -4.82}}, "energies_eV": [{"distance_Å": 0.25, "r²SCAN": 11469.2, "LDA": 11443.5, "PBE0": 11462.3, "ωB97M-V": 11467.7, "Hartree–Fock": 11477.9, "ZBL": 11573.0, "Kr–C": 11309.0, "Molière": 11359.5}, {"distance_Å": 0.3, "r²SCAN": 7394.5, "LDA": 7374.8, "PBE0": 7389.7, "ωB97M-V": 7393.6, "Hartree–Fock": 7402.0, "MP2": 7399.2, "CCSD(T)": 7399.4, "ZBL": 7481.1, "Kr–C": 7352.6, "Molière": 7661.3}, {"distance_Å": 0.35, "r²SCAN": 4946.2, "LDA": 4930.5, "PBE0": 4943.2, "ωB97M-V": 4945.9, "Hartree–Fock": 4954.0, "MP2": 4949.3, "CCSD(T)": 4949.9, "ZBL": 5049.4, "Kr–C": 4979.2, "Molière": 5406.5}, {"distance_Å": 0.4, "r²SCAN": 3445.3, "LDA": 3431.8, "PBE0": 3443.3, "ωB97M-V": 3445.4, "Hartree–Fock": 3454.5, "MP2": 3447.8, "CCSD(T)": 3449.1, "ZBL": 3525.2, "Kr–C": 3478.7, "Molière": 3938.4}, {"distance_Å": 0.45, "r²SCAN": 2455.9, "LDA": 2444.0, "PBE0": 2453.7, "ωB97M-V": 2455.8, "Hartree–Fock": 2462.8, "MP2": 2458.1, "CCSD(T)": 2458.6, "ZBL": 2528.6, "Kr–C": 2492.2, "Molière": 2935.1}, {"distance_Å": 0.5, "r²SCAN": 1794.4, "LDA": 1784.1, "PBE0": 1792.4, "ωB97M-V": 1794.2, "Hartree–Fock": 1800.3, "MP2": 1796.3, "CCSD(T)": 1796.6, "ZBL": 1854.4, "Kr–C": 1822.9, "Molière": 2224.5}, {"distance_Å": 0.6, "r²SCAN": 995.3, "LDA": 987.7, "PBE0": 994.3, "ωB97M-V": 995.8, "Hartree–Fock": 1001.3, "MP2": 996.3, "CCSD(T)": 997.0, "ZBL": 1050.5, "Kr–C": 1025.5, "Molière": 1324.0}, {"distance_Å": 0.7, "r²SCAN": 533.7, "LDA": 528.2, "PBE0": 533.1, "ωB97M-V": 534.0, "Hartree–Fock": 537.9, "MP2": 533.4, "CCSD(T)": 534.1, "ZBL": 627.1, "Kr–C": 607.8, "Molière": 814.1}, {"distance_Å": 0.8, "r²SCAN": 296.4, "LDA": 292.1, "PBE0": 296.2, "ωB97M-V": 296.8, "Hartree–Fock": 301.1, "MP2": 295.5, "CCSD(T)": 296.6, "ZBL": 389.1, "Kr–C": 374.5, "Molière": 511.8}, {"distance_Å": 0.9, "r²SCAN": 171.1, "LDA": 167.1, "PBE0": 171.0, "ωB97M-V": 171.4, "Hartree–Fock": 176.7, "MP2": 169.7, "CCSD(T)": 171.4, "ZBL": 248.9, "Kr–C": 237.6, "Molière": 327.1}, {"distance_Å": 1.0, "r²SCAN": 100.8, "LDA": 96.97, "PBE0": 100.9, "ωB97M-V": 101.2, "Hartree–Fock": 107.8, "MP2": 98.48, "CCSD(T)": 101.1, "ZBL": 163.2, "Kr–C": 154.2, "Molière": 211.7}, {"distance_Å": 1.1, "r²SCAN": 59.34, "LDA": 55.59, "PBE0": 59.61, "ωB97M-V": 59.87, "Hartree–Fock": 67.14, "MP2": 56.2, "CCSD(T)": 59.66, "ZBL": 109.3, "Kr–C": 101.7, "Molière": 138.4}, {"distance_Å": 1.2, "r²SCAN": 34.35, "LDA": 30.63, "PBE0": 34.83, "ωB97M-V": 35.01, "Hartree–Fock": 43.11, "MP2": 30.33, "CCSD(T)": 34.63, "ZBL": 74.55, "Kr–C": 68.01, "Molière": 91.25}, {"distance_Å": 1.3, "r²SCAN": 19.25, "LDA": 15.61, "PBE0": 19.95, "ωB97M-V": 20.09, "Hartree–Fock": 29.0, "MP2": 14.61, "CCSD(T)": 19.52, "ZBL": 51.73, "Kr–C": 45.93, "Molière": 60.58}, {"distance_Å": 1.4, "r²SCAN": 10.34, "LDA": 6.75, "PBE0": 11.25, "ωB97M-V": 11.4, "Hartree–Fock": 20.83, "MP2": 5.8, "CCSD(T)": 10.66, "ZBL": 36.46, "Kr–C": 31.28, "Molière": 40.46}, {"distance_Å": 1.5, "r²SCAN": 5.198, "LDA": 1.67, "PBE0": 6.287, "ωB97M-V": 6.482, "Hartree–Fock": 15.83, "MP2": 1.242, "CCSD(T)": 5.652, "ZBL": 26.07, "Kr–C": 21.44, "Molière": 27.16}, {"distance_Å": 1.6, "r²SCAN": 2.293, "LDA": -1.162, "PBE0": 3.453, "ωB97M-V": 3.721, "Hartree–Fock": 12.1, "MP2": -3.449, "CCSD(T)": 2.695, "ZBL": 18.89, "Kr–C": 14.78, "Molière": 18.31}, {"distance_Å": 1.8, "r²SCAN": -0.096, "LDA": -3.361, "PBE0": 1.058, "ωB97M-V": 1.376, "Hartree–Fock": 6.615, "MP2": 0.612, "CCSD(T)": 0.143, "ZBL": 10.26, "Kr–C": 7.114, "Molière": 8.42}, {"distance_Å": 2.0, "r²SCAN": -0.928, "LDA": -3.478, "PBE0": -0.143, "ωB97M-V": 0.112, "Hartree–Fock": 3.556, "MP2": -1.017, "CCSD(T)": -0.297, "ZBL": 5.799, "Kr–C": 3.472, "Molière": 3.92}], "closest_approach": {"about": "The turning point of a head-on collision with that energy in the centre-of-mass frame, by interpolating each method's energies.", "values": [{"energy_eV": 1, "distance_Å": {"r²SCAN": 1.681, "LDA": 1.519, "PBE0": 1.806, "ωB97M-V": 1.839, "MP2": 1.505, "CCSD(T)": 1.693, "ZBL": 2.686, "Kr–C": 2.354, "Molière": 2.364}, "formulas'_errors_in_%_of_r²SCAN's_distance": {"ZBL": 59.8, "Kr–C": 40.1, "Molière": 40.7}, "of_the_methods_but_Hartree–Fock": {"spread_in_%_of_r²SCAN's_distance": 19.9, "against_ZBL": "all stop the atoms closer together"}}, {"energy_eV": 3, "distance_Å": {"r²SCAN": 1.569, "LDA": 1.468, "PBE0": 1.625, "ωB97M-V": 1.645, "MP2": 1.46, "CCSD(T)": 1.587, "ZBL": 2.246, "Kr–C": 2.041, "Molière": 2.071}, "formulas'_errors_in_%_of_r²SCAN's_distance": {"ZBL": 43.1, "Kr–C": 30.1, "Molière": 32.0}, "of_the_methods_but_Hartree–Fock": {"spread_in_%_of_r²SCAN's_distance": 11.8, "against_ZBL": "all stop the atoms closer together"}}, {"energy_eV": 10, "distance_Å": {"r²SCAN": 1.405, "LDA": 1.357, "PBE0": 1.42, "ωB97M-V": 1.423, "Hartree–Fock": 1.665, "MP2": 1.345, "CCSD(T)": 1.41, "ZBL": 1.809, "Kr–C": 1.706, "Molière": 1.755}, "formulas'_errors_in_%_of_r²SCAN's_distance": {"ZBL": 28.7, "Kr–C": 21.4, "Molière": 24.9}, "of_the_methods_but_Hartree–Fock": {"spread_in_%_of_r²SCAN's_distance": 5.6, "against_ZBL": "all stop the atoms closer together"}}, {"energy_eV": 30, "distance_Å": {"r²SCAN": 1.224, "LDA": 1.203, "PBE0": 1.227, "ωB97M-V": 1.228, "Hartree–Fock": 1.291, "MP2": 1.202, "CCSD(T)": 1.226, "ZBL": 1.458, "Kr–C": 1.411, "Molière": 1.475}, "formulas'_errors_in_%_of_r²SCAN's_distance": {"ZBL": 19.1, "Kr–C": 15.3, "Molière": 20.5}, "of_the_methods_but_Hartree–Fock": {"spread_in_%_of_r²SCAN's_distance": 2.2, "against_ZBL": "all stop the atoms closer together"}}, {"energy_eV": 100, "distance_Å": {"r²SCAN": 1.001, "LDA": 0.994, "PBE0": 1.002, "ωB97M-V": 1.002, "Hartree–Fock": 1.016, "MP2": 0.997, "CCSD(T)": 1.002, "ZBL": 1.123, "Kr–C": 1.104, "Molière": 1.178}, "formulas'_errors_in_%_of_r²SCAN's_distance": {"ZBL": 12.1, "Kr–C": 10.3, "Molière": 17.6}, "of_the_methods_but_Hartree–Fock": {"spread_in_%_of_r²SCAN's_distance": 0.8, "against_ZBL": "all stop the atoms closer together"}}, {"energy_eV": 300, "distance_Å": {"r²SCAN": 0.798, "LDA": 0.795, "PBE0": 0.798, "ωB97M-V": 0.798, "Hartree–Fock": 0.801, "MP2": 0.797, "CCSD(T)": 0.798, "ZBL": 0.857, "Kr–C": 0.848, "Molière": 0.92}, "formulas'_errors_in_%_of_r²SCAN's_distance": {"ZBL": 7.5, "Kr–C": 6.3, "Molière": 15.3}, "of_the_methods_but_Hartree–Fock": {"spread_in_%_of_r²SCAN's_distance": 0.3, "against_ZBL": "all stop the atoms closer together"}}, {"energy_eV": 1000, "distance_Å": {"r²SCAN": 0.599, "LDA": 0.598, "PBE0": 0.599, "ωB97M-V": 0.599, "Hartree–Fock": 0.6, "MP2": 0.599, "CCSD(T)": 0.599, "ZBL": 0.609, "Kr–C": 0.605, "Molière": 0.657}, "formulas'_errors_in_%_of_r²SCAN's_distance": {"ZBL": 1.7, "Kr–C": 0.9, "Molière": 9.7}, "of_the_methods_but_Hartree–Fock": {"spread_in_%_of_r²SCAN's_distance": 0.3, "against_ZBL": "all stop the atoms closer together"}}, {"energy_eV": 3000, "distance_Å": {"r²SCAN": 0.42, "LDA": 0.4194, "PBE0": 0.4199, "ωB97M-V": 0.42, "Hartree–Fock": 0.4204, "MP2": 0.4201, "CCSD(T)": 0.4202, "ZBL": 0.4238, "Kr–C": 0.4218, "Molière": 0.4462}, "formulas'_errors_in_%_of_r²SCAN's_distance": {"ZBL": 0.9, "Kr–C": 0.4, "Molière": 6.2}, "of_the_methods_but_Hartree–Fock": {"spread_in_%_of_r²SCAN's_distance": 0.2, "against_ZBL": "all stop the atoms closer together"}}]}, "momentum_transfer_cross_section": {"about": "The classical scattering integral of 1 − cos θ over the impact area, at that energy in the centre-of-mass frame, by our own quadrature. A calculated curve counts only where it's positive, so the pair's attraction is left out. The nuclear stopping is the energy that the moving atom loses to one at rest, integrated over the impact area, and so is that area times half its loss in a head-on collision. It's for the elements' mean masses, and leaves out electronic stopping.", "values": [{"energy_eV": 100, "area_Å²": {"r²SCAN": 3.59, "LDA": 3.54, "PBE0": 3.58, "ωB97M-V": 3.58, "MP2": 3.56, "CCSD(T)": 3.6, "ZBL": 4.64, "Kr–C": 4.46, "Molière": 5.0}, "formulas'_errors_in_%_of_r²SCAN's_area": {"ZBL": 29.1, "Kr–C": 24.1, "Molière": 39.2}, "nuclear_stopping": {"Co on Mo": {"energy_in_the_laboratory_eV": 161, "eV_Å²": {"r²SCAN": 273.0, "ZBL": 353.0}}, "Mo on Co": {"energy_in_the_laboratory_eV": 263, "eV_Å²": {"r²SCAN": 445.0, "ZBL": 575.0}}}}, {"energy_eV": 300, "area_Å²": {"r²SCAN": 2.34, "LDA": 2.33, "PBE0": 2.34, "ωB97M-V": 2.34, "MP2": 2.35, "CCSD(T)": 2.34, "ZBL": 2.78, "Kr–C": 2.72, "Molière": 3.16}, "formulas'_errors_in_%_of_r²SCAN's_area": {"ZBL": 18.5, "Kr–C": 15.9, "Molière": 34.7}, "nuclear_stopping": {"Co on Mo": {"energy_in_the_laboratory_eV": 484, "eV_Å²": {"r²SCAN": 535.0, "ZBL": 634.0}}, "Mo on Co": {"energy_in_the_laboratory_eV": 788, "eV_Å²": {"r²SCAN": 871.0, "ZBL": 1030.0}}}}, {"energy_eV": 1000, "area_Å²": {"r²SCAN": 1.36, "LDA": 1.35, "PBE0": 1.36, "ωB97M-V": 1.36, "MP2": 1.36, "CCSD(T)": 1.36, "ZBL": 1.46, "Kr–C": 1.44, "Molière": 1.7}, "formulas'_errors_in_%_of_r²SCAN's_area": {"ZBL": 7.5, "Kr–C": 5.8, "Molière": 25.5}, "nuclear_stopping": {"Co on Mo": {"energy_in_the_laboratory_eV": 1614, "eV_Å²": {"r²SCAN": 1030.0, "ZBL": 1110.0}}, "Mo on Co": {"energy_in_the_laboratory_eV": 2628, "eV_Å²": {"r²SCAN": 1680.0, "ZBL": 1810.0}}}}, {"energy_eV": 3000, "area_Å²": {"r²SCAN": 0.726, "LDA": 0.724, "PBE0": 0.725, "ωB97M-V": 0.726, "MP2": 0.727, "CCSD(T)": 0.726, "ZBL": 0.739, "Kr–C": 0.731, "Molière": 0.845}, "formulas'_errors_in_%_of_r²SCAN's_area": {"ZBL": 1.8, "Kr–C": 0.7, "Molière": 16.5}, "nuclear_stopping": {"Co on Mo": {"energy_in_the_laboratory_eV": 4843, "eV_Å²": {"r²SCAN": 1660.0, "ZBL": 1690.0}}, "Mo on Co": {"energy_in_the_laboratory_eV": 7884, "eV_Å²": {"r²SCAN": 2700.0, "ZBL": 2750.0}}}}]}, "electronic_states": {"about": "In r²SCAN. The screening is the energy as a share of the bare nuclei's repulsion. The spin is the excess of electrons with one spin over those with the other, or 2S. Where S² is well over S(S + 1), the determinant mixes several spin states, and its spin needn't be the true ground state's. Other methods' spins are given where their lowest configuration's differs. A dipole is positive if the second atom's end is. The next configuration's energy is over the lowest's, and is given only where one that was run lies within 1 eV. It has to differ in its numbers of σ, π, δ or φ electrons, or of doubly filled orbitals.", "values": [{"distance_Å": 0.25, "screening": 0.176, "electrons": "28 σ, 28 π, 12 δ, 1 φ", "spin": 1, "S²": 0.75, "highest_filled_level_eV": -3.8, "dipole_D": -1.02, "starts_tried": 13}, {"distance_Å": 0.3, "screening": 0.136, "electrons": "29 σ, 28 π, 12 δ", "spin": 1, "S²": 0.76, "highest_filled_level_eV": -4.46, "dipole_D": 1.29, "starts_tried": 6}, {"distance_Å": 0.35, "screening": 0.106, "electrons": "29 σ, 28 π, 12 δ", "spin": 1, "S²": 0.76, "highest_filled_level_eV": -4.04, "dipole_D": 0.47, "starts_tried": 6}, {"distance_Å": 0.4, "screening": 0.0844, "electrons": "29 σ, 28 π, 12 δ", "spin": 1, "S²": 0.76, "highest_filled_level_eV": -3.46, "dipole_D": -0.36, "starts_tried": 6}, {"distance_Å": 0.45, "screening": 0.0677, "electrons": "29 σ, 28 π, 12 δ", "spin": 1, "S²": 0.76, "highest_filled_level_eV": -3.5, "dipole_D": -0.56, "next_configuration_eV": 0.15, "starts_tried": 19}, {"distance_Å": 0.5, "screening": 0.0549, "electrons": "28 σ, 29 π, 12 δ", "spin": 1, "S²": 0.76, "highest_filled_level_eV": -3.41, "dipole_D": 1.38, "next_configuration_eV": 0.07, "starts_tried": 20}, {"distance_Å": 0.6, "screening": 0.0366, "electrons": "29 σ, 30 π, 10 δ", "spin": 5, "S²": 8.76, "highest_filled_level_eV": -3.81, "dipole_D": 3.24, "spin_in_other_methods": {"LDA": 3, "PBE0": 3, "ωB97M-V": 3, "MP2": 3, "CCSD(T)": 3}, "next_configuration_eV": 0.02, "starts_tried": 22}, {"distance_Å": 0.7, "screening": 0.0229, "electrons": "30 σ, 30 π, 9 δ", "spin": 3, "S²": 3.78, "highest_filled_level_eV": -4.14, "dipole_D": 2.05, "next_configuration_eV": 0.03, "starts_tried": 23}, {"distance_Å": 0.8, "screening": 0.0145, "electrons": "30 σ, 30 π, 9 δ", "spin": 3, "S²": 3.8, "highest_filled_level_eV": -4.2, "dipole_D": 2.22, "next_configuration_eV": 0.19, "starts_tried": 31}, {"distance_Å": 0.9, "screening": 0.00943, "electrons": "30 σ, 29 π, 10 δ", "spin": 3, "S²": 3.81, "highest_filled_level_eV": -3.61, "dipole_D": 2.15, "next_configuration_eV": 0.05, "starts_tried": 23}, {"distance_Å": 1.0, "screening": 0.00617, "electrons": "30 σ, 29 π, 10 δ", "spin": 3, "S²": 3.81, "highest_filled_level_eV": -3.56, "dipole_D": 2.26, "spin_in_other_methods": {"Hartree–Fock": 5}, "next_configuration_eV": 0.31, "starts_tried": 21}, {"distance_Å": 1.1, "screening": 0.004, "electrons": "30 σ, 29 π, 10 δ", "spin": 3, "S²": 3.79, "highest_filled_level_eV": -3.49, "dipole_D": 2.28, "spin_in_other_methods": {"Hartree–Fock": 1}, "next_configuration_eV": 0.16, "starts_tried": 20}, {"distance_Å": 1.2, "screening": 0.00252, "electrons": "30 σ, 29 π, 10 δ", "spin": 3, "S²": 3.77, "highest_filled_level_eV": -3.4, "dipole_D": 2.21, "spin_in_other_methods": {"Hartree–Fock": 1}, "next_configuration_eV": 0.01, "starts_tried": 31}, {"distance_Å": 1.3, "screening": 0.00153, "electrons": "31 σ, 28 π, 10 δ", "spin": 3, "S²": 3.76, "highest_filled_level_eV": -3.73, "dipole_D": 1.11, "spin_in_other_methods": {"Hartree–Fock": 1}, "next_configuration_eV": 0.1, "starts_tried": 31}, {"distance_Å": 1.4, "screening": 0.000886, "electrons": "31 σ, 28 π, 10 δ", "spin": 3, "S²": 3.77, "highest_filled_level_eV": -3.76, "dipole_D": 1.13, "spin_in_other_methods": {"Hartree–Fock": 1, "MP2": 1}, "next_configuration_eV": 0.11, "starts_tried": 41}, {"distance_Å": 1.5, "screening": 0.000477, "electrons": "31 σ, 28 π, 10 δ", "spin": 3, "S²": 3.77, "highest_filled_level_eV": -3.78, "dipole_D": 1.16, "spin_in_other_methods": {"ωB97M-V": 1, "MP2": 1}, "next_configuration_eV": 0.13, "starts_tried": 29}, {"distance_Å": 1.6, "screening": 0.000225, "electrons": "31 σ, 28 π, 10 δ", "spin": 3, "S²": 3.77, "highest_filled_level_eV": -3.77, "dipole_D": 1.18, "spin_in_other_methods": {"MP2": 1}, "next_configuration_eV": 0.09, "starts_tried": 30}, {"distance_Å": 1.8, "screening": -1.06e-05, "electrons": "31 σ, 28 π, 10 δ", "spin": 3, "S²": 3.86, "highest_filled_level_eV": -3.73, "dipole_D": 1.26, "next_configuration_eV": 0.1, "starts_tried": 36}, {"distance_Å": 2.0, "screening": -0.000114, "electrons": "31 σ, 29 π, 9 δ", "spin": 3, "S²": 5.13, "highest_filled_level_eV": -3.73, "dipole_D": 1.03, "spin_in_other_methods": {"MP2": 5}, "next_configuration_eV": 0.14, "starts_tried": 37}]}, "convergence_with_the_basis": [{"distance_Å": 0.4, "r²SCAN_eV": {"double_zeta": 3482.7, "triple_zeta": 3445.3, "quadruple_zeta": 3440.7}, "triple_over_quadruple_in_%": 0.1}, {"distance_Å": 0.8, "r²SCAN_eV": {"double_zeta": 300.0, "triple_zeta": 296.4, "quadruple_zeta": 295.6}, "triple_over_quadruple_in_%": 0.3}, {"distance_Å": 1.2, "r²SCAN_eV": {"double_zeta": 35.02, "triple_zeta": 34.35, "quadruple_zeta": 34.07}, "triple_over_quadruple_in_%": 0.8}, {"distance_Å": 1.6, "r²SCAN_eV": {"double_zeta": 2.482, "triple_zeta": 2.293, "quadruple_zeta": 2.282}, "triple_over_quadruple_in_%": 0.5}], "against_VASP": {"about": "How close VASP's PAW files can come. These are other runs than those above: r²SCAN without spin and with Fermi smearing of 0.3 eV, for the pair and its atoms, so that both codes treat spin and occupations alike. The values are free energies. VASP had its PBE-made files, a cubic box of 11 Å and the stated cutoff. Its error is against PySCF with all electrons, and includes those of its frozen cores, its overlapping spheres, its cutoff and its box, and that of PySCF's basis. The box's reached 3.5% in tests with Cs, at 3 eV. VASP's error is given as a percentage only where the all-electron repulsion is over 3 eV. A null is a run that didn't converge or finish, as VASP's may not where its spheres overlap far.", "values": [{"distance_Å": 0.9, "all_electrons_eV": 165.6, "VASP_eV": {"Co and Mo at 400 eV": 62.75, "Co_pv and Mo_pv at 400 eV": 174.7, "Co_sv_GW and Mo_sv_GW at 900 eV": 215.0}, "error_in_%": {"Co and Mo at 400 eV": -62.1, "Co_pv and Mo_pv at 400 eV": 5.5, "Co_sv_GW and Mo_sv_GW at 900 eV": 29.8}}, {"distance_Å": 1.0, "all_electrons_eV": 95.34, "VASP_eV": {"Co and Mo at 400 eV": 34.04, "Co_pv and Mo_pv at 400 eV": 93.83, "Co_sv_GW and Mo_sv_GW at 900 eV": 116.1}, "error_in_%": {"Co and Mo at 400 eV": -64.3, "Co_pv and Mo_pv at 400 eV": -1.6, "Co_sv_GW and Mo_sv_GW at 900 eV": 21.7}}, {"distance_Å": 1.1, "all_electrons_eV": 53.84, "VASP_eV": {"Co and Mo at 400 eV": 17.13, "Co_pv and Mo_pv at 400 eV": 47.34, "Co_sv_GW and Mo_sv_GW at 900 eV": 61.75}, "error_in_%": {"Co and Mo at 400 eV": -68.2, "Co_pv and Mo_pv at 400 eV": -12.1, "Co_sv_GW and Mo_sv_GW at 900 eV": 14.7}}, {"distance_Å": 1.2, "all_electrons_eV": 28.74, "VASP_eV": {"Co and Mo at 400 eV": 8.044, "Co_pv and Mo_pv at 400 eV": 22.73, "Co_sv_GW and Mo_sv_GW at 900 eV": 31.7}, "error_in_%": {"Co and Mo at 400 eV": -72.0, "Co_pv and Mo_pv at 400 eV": -20.9, "Co_sv_GW and Mo_sv_GW at 900 eV": 10.3}}, {"distance_Å": 1.3, "all_electrons_eV": 13.64, "VASP_eV": {"Co and Mo at 400 eV": 3.165, "Co_pv and Mo_pv at 400 eV": 10.36, "Co_sv_GW and Mo_sv_GW at 900 eV": 14.73}, "error_in_%": {"Co and Mo at 400 eV": -76.8, "Co_pv and Mo_pv at 400 eV": -24.0, "Co_sv_GW and Mo_sv_GW at 900 eV": 8.0}}, {"distance_Å": 1.4, "all_electrons_eV": 4.775, "VASP_eV": {"Co and Mo at 400 eV": -0.193, "Co_pv and Mo_pv at 400 eV": 3.986, "Co_sv_GW and Mo_sv_GW at 900 eV": 5.164}, "error_in_%": {"Co and Mo at 400 eV": -104.0, "Co_pv and Mo_pv at 400 eV": -16.5, "Co_sv_GW and Mo_sv_GW at 900 eV": 8.2}}, {"distance_Å": 1.5, "all_electrons_eV": -0.289, "VASP_eV": {"Co and Mo at 400 eV": -2.649, "Co_pv and Mo_pv at 400 eV": 0.317, "Co_sv_GW and Mo_sv_GW at 900 eV": -0.124}}, {"distance_Å": 1.6, "all_electrons_eV": -3.085, "VASP_eV": {"Co and Mo at 400 eV": -4.208, "Co_pv and Mo_pv at 400 eV": -2.05, "Co_sv_GW and Mo_sv_GW at 900 eV": -2.983}}, {"distance_Å": 1.8, "all_electrons_eV": -5.218, "VASP_eV": {"Co and Mo at 400 eV": -5.453, "Co_pv and Mo_pv at 400 eV": -4.588, "Co_sv_GW and Mo_sv_GW at 900 eV": -5.157}}, {"distance_Å": 2.0, "all_electrons_eV": null, "VASP_eV": {"Co and Mo at 400 eV": -5.337, "Co_pv and Mo_pv at 400 eV": -5.15, "Co_sv_GW and Mo_sv_GW at 900 eV": -5.293}}, {"distance_Å": 2.2, "all_electrons_eV": -4.737, "VASP_eV": {"Co and Mo at 400 eV": -4.699, "Co_pv and Mo_pv at 400 eV": -4.684, "Co_sv_GW and Mo_sv_GW at 900 eV": -4.713}}]}, "notes_on_the_results": {"doubts": ["At 1.8, 2 Å a coupled-cluster amplitude is over 0.25, so one determinant describes the pair poorly, and MP2 and CCSD(T) are less sure there.", "At 1.2, 1.3, 1.4, 1.5, 1.6 Å MP2 is over 1.5 eV and over 10% from CCSD(T), so its second order isn't enough there."]}, "run_times": ["a free atom's levels in PySCF, in r²SCAN and then Hartree–Fock, to choose its frozen core, 2 runs (1 atoms): 7 to 10 s each on 16 vCPUs (AMD EPYC).", "all-electron runs of a free atom in PySCF: a search of its configurations in r²SCAN, and then LDA, PBE0, ωB97M-V, Hartree–Fock, MP2 and CCSD(T), 2 runs (1 atoms): 148 to 209 s each on 16 vCPUs (AMD EPYC).", "all-electron runs of the pair at each distance in PySCF: a search of its configurations in r²SCAN, and then LDA, PBE0, ωB97M-V, Hartree–Fock, MP2 and CCSD(T) (2 atoms): 14,040 s on 32 vCPUs (AMD EPYC).", "a search of the pair's configurations, in all-electron Hartree–Fock in PySCF (2 atoms): 2,690 s on 16 vCPUs (AMD EPYC).", "all-electron runs of a free atom in PySCF, from each high-spin filling of its s and d orbitals: r²SCAN, LDA, PBE0, ωB97M-V, Hartree–Fock, MP2 and CCSD(T), 2 runs (1 atoms): 153 to 227 s each on 16 vCPUs (AMD EPYC, Intel Xeon).", "all-electron r²SCAN single points without spin in PySCF, of the pair and its atoms (2 atoms): 158 s on 16 vCPUs (AMD EPYC)."]}